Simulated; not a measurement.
{"material": "amorphous Be₀.₉Er₀.₁O₁.₀₅ on Ge", "family": "amorphous insulators on silicon, germanium and other cubic channels", "design": {"channel": "Ge", "host": "Be", "guest": "Er", "share": 0.1, "nitrogen": 0}, "what": "one periodic stack of amorphous Be₀.₉Er₀.₁O₁.₀₅ and Ge(001), with two interfaces", "formula": "Be77Er8Ge88O105", "method": "A stack is periodic, with two abrupt interfaces on Ge(001), and has no native oxide, interlayer, hydrogen or fixed charge. The insulator has just enough extra anions to take the electrons of the faces' cut bonds. The insulator was melted and quenched between the faces by the learned potential PET-MAD, with every mass set to 25 u, under restraints that keep the channel whole, its back bonds free of anions, the anions apart and the film unpolarised. Then r²SCAN relaxed it for up to about eight steps at one k-point, with the channel's inner planes held, and lined up the two sides by the potentials at their atoms. The insulator's edges are medians over 6 cells of the glass alone, which PET-MAD quenched and r²SCAN relaxed. They are from PBE0 with 1/ε∞ of exact exchange, in one snapshot of PET-MAD's zero-point and 300 K vibrations. The channel's edges are HSE06's at r²SCAN's lattice, with the valence edge raised as spin–orbit coupling raises r²SCAN's. The code is our DFT code, but for the channel's lattice and spin–orbit shift and the glass's ε∞, which are VASP's.", "check_against_measurements": {"summary": "This method failed its check, against internal photoemission from one group on 12 channels and photoemission from seven groups on silicon. Between channels, a change in the insulator's conduction edge over the channel's valence edge was 0.68 eV off (root mean square), where 0.5 was allowed and predicting no change gives 0.70. A change of insulator was 0.69 eV off for electrons, against 0.64, and 0.87 for holes, against 0.92. Without silica, both were about twice as far off as predicting no change. Against internal photoemission, the conduction edges of insulators other than silica lay 0.5 eV too low on silicon, on average, and 0.5 eV too high on germanium. Barriers for holes were 0.7 eV too high on average, and Al₂O₃'s and HfO₂'s on silicon 0.9 to 2.3 eV too high. Nine of the alloy channels weren't compared, SiGe among them. The channel's gap, which the barrier for electrons subtracts, is unchecked, as are the density, the permittivity and the bonds.", "properties": {}}, "known_limit": "Where our DFT code holds a lanthanide's 4f shell in the core, it uses pslibrary's PAW files with an added f projector. That projector was set by agreement with VASP, so a repeat in VASP isn't wholly independent.", "caveats": ["The potential feels no long-range field, and it sets where the ions near the interface end up, and so the interface's dipole. Melting eight pairs again in r²SCAN moved their mean barriers by up to 0.7 eV, and the standard errors leave that out.", "A stack has a gap if r²SCAN gives it over 0.3 eV at its one k-point. The others are averaged in, and the mean is unsound if they are the majority.", "The learned potential treated Er as Y. DFT has Er with its 4f shell in the core, so the edges leave out any 4f levels.", "By our own rule, a cell is partly crystallised if its cations' strongest Bragg peak is over half a perfect crystal's. Glassy ones have 0.15 to 0.4 of it, and some lie between.", "The hybrid's gaps of these glasses can miss those of real films by about 2 eV either way. Silica's is 9.9 eV against a measured 8.9 (Afanas'ev and Stesmans, 2000)."], "this_stack": {"electron_barrier_ev": 3.879, "hole_barrier_ev": 3.206, "r2scan_gap_at_one_k_point_ev": 0.762}, "mean_of_all_stacks": {"electron_barrier_ev": 3.833, "hole_barrier_ev": 3.253, "percent_with_a_gap": 90.0}, "partly_crystallised": false, "strongest_bragg_peak_of_the_cations": 0.178, "mean_atom_of_the_channel_faces": {"bonds_to_insulator_anions": 2.0, "bonds_to_insulator_cations": 0.062, "bonds_along_the_face": 0.0, "share_with_under_four_bonds": 0.0}, "largest_force_left_ev_angstrom": 0.132, "quench_ps": 15.0, "structure_from_learned_potential": {"lattice_angstrom": [[11.361, 0.0, 0.0], [0.0, 11.361, 0.0], [0.0, 0.0, 30.53]], "sites_fractional": [["Ge", 0.9846, 0.9841, 0.4684], ["Ge", 0.286, 0.2662, 0.4707], ["Ge", 0.0162, 0.5012, 0.4573], ["Ge", 0.2285, 0.707, 0.4697], ["Ge", 0.5176, 0.0228, 0.4723], ["Ge", 0.7333, 0.228, 0.4697], ["Ge", 0.5001, 0.4813, 0.4607], ["Ge", 0.7765, 0.7724, 0.4734], ["Ge", 0.1396, 0.3649, 0.4189], ["Ge", 0.3845, 0.1256, 0.4209], ["Ge", 0.126, 0.8653, 0.424], ["Ge", 0.3769, 0.6221, 0.4197], ["Ge", 0.635, 0.3651, 0.417], ["Ge", 0.8728, 0.1194, 0.4213], ["Ge", 0.6279, 0.8782, 0.4257], ["Ge", 0.8796, 0.6337, 0.4204], ["Ge", 0.001, 0.2459, 0.3748], ["Ge", 0.2505, 0.9986, 0.3765], ["Ge", 0.0018, 0.7547, 0.3726], ["Ge", 0.2533, 0.4984, 0.3722], ["Ge", 0.501, 0.2493, 0.3716], ["Ge", 0.7471, 0.9987, 0.374], ["Ge", 0.5038, 0.7531, 0.3758], ["Ge", 0.7539, 0.5036, 0.3739], ["Ge", 0.125, 0.125, 0.3256], ["Ge", 0.375, 0.375, 0.3256], ["Ge", 0.125, 0.625, 0.3256], ["Ge", 0.375, 0.875, 0.3256], ["Ge", 0.625, 0.125, 0.3256], ["Ge", 0.875, 0.375, 0.3256], ["Ge", 0.625, 0.625, 0.3256], ["Ge", 0.875, 0.875, 0.3256], ["Ge", 0.0, 0.0, 0.2791], ["Ge", 0.25, 0.25, 0.2791], ["Ge", 0.0, 0.5, 0.2791], ["Ge", 0.25, 0.75, 0.2791], ["Ge", 0.5, 0.0, 0.2791], ["Ge", 0.75, 0.25, 0.2791], ["Ge", 0.5, 0.5, 0.2791], ["Ge", 0.75, 0.75, 0.2791], ["Ge", 0.125, 0.375, 0.2326], ["Ge", 0.375, 0.125, 0.2326], ["Ge", 0.125, 0.875, 0.2326], ["Ge", 0.375, 0.625, 0.2326], ["Ge", 0.625, 0.375, 0.2326], ["Ge", 0.875, 0.125, 0.2326], ["Ge", 0.625, 0.875, 0.2326], ["Ge", 0.875, 0.625, 0.2326], ["Ge", 0.0, 0.25, 0.1861], ["Ge", 0.25, 0.0, 0.1861], ["Ge", 0.0, 0.75, 0.1861], ["Ge", 0.25, 0.5, 0.1861], ["Ge", 0.5, 0.25, 0.1861], ["Ge", 0.75, 0.0, 0.1861], ["Ge", 0.5, 0.75, 0.1861], ["Ge", 0.75, 0.5, 0.1861], ["Ge", 0.125, 0.125, 0.1395], ["Ge", 0.375, 0.375, 0.1395], ["Ge", 0.125, 0.625, 0.1395], ["Ge", 0.375, 0.875, 0.1395], ["Ge", 0.625, 0.125, 0.1395], ["Ge", 0.875, 0.375, 0.1395], ["Ge", 0.625, 0.625, 0.1395], ["Ge", 0.875, 0.875, 0.1395], ["Ge", 0.9995, 0.0043, 0.0973], ["Ge", 0.2543, 0.2458, 0.0921], ["Ge", 0.0059, 0.4984, 0.0903], ["Ge", 0.2458, 0.7502, 0.0943], ["Ge", 0.5026, 0.0062, 0.0925], ["Ge", 0.7419, 0.2558, 0.0945], ["Ge", 0.4957, 0.507, 0.092], ["Ge", 0.7524, 0.7471, 0.0901], ["Ge", 0.1281, 0.361, 0.0445], ["Ge", 0.3917, 0.139, 0.0433], ["Ge", 0.1292, 0.8889, 0.0531], ["Ge", 0.3608, 0.6261, 0.0456], ["Ge", 0.6321, 0.3922, 0.047], ["Ge", 0.8685, 0.123, 0.0553], ["Ge", 0.6237, 0.8804, 0.0468], ["Ge", 0.8922, 0.6333, 0.042], ["Ge", 0.9746, 0.2444, 0.0049], ["Ge", 0.2749, 0.9885, 0.0073], ["Ge", 0.0018, 0.7933, 0.0013], ["Ge", 0.257, 0.4794, 0.9974], ["Ge", 0.4969, 0.2941, 0.9963], ["Ge", 0.7733, 0.9901, 0.0049], ["Ge", 0.4778, 0.7706, 0.0056], ["Ge", 0.7895, 0.479, 0.0004], ["Be", 0.4718, 0.4057, 0.5367], ["O", 0.1885, 0.7505, 0.7327], ["O", 0.8161, 0.2286, 0.9062], ["O", 0.4105, 0.6804, 0.6145], ["Be", 0.0068, 0.0036, 0.7436], ["Be", 0.9443, 0.6039, 0.8084], ["Be", 0.993, 0.7738, 0.8114], ["O", 0.7047, 0.3867, 0.7312], ["O", 0.2015, 0.5897, 0.5766], ["O", 0.638, 0.6962, 0.8335], ["O", 0.9825, 0.2074, 0.8506], ["O", 0.7192, 0.5451, 0.6609], ["Be", 0.0895, 0.2113, 0.7596], ["O", 0.9138, 0.408, 0.4814], ["O", 0.5764, 0.6882, 0.9757], ["Be", 0.1247, 0.8589, 0.7455], ["O", 0.9886, 0.6373, 0.913], ["Be", 0.6656, 0.5809, 0.5411], ["Be", 0.9527, 0.9181, 0.6686], ["Be", 0.7096, 0.4929, 0.89], ["Be", 0.3088, 0.0534, 0.8525], ["O", 0.726, 0.2194, 0.6051], ["Er", 0.7906, 0.8026, 0.7334], ["Be", 0.4834, 0.8799, 0.8649], ["O", 0.6188, 0.6113, 0.5885], ["Be", 0.3142, 0.2603, 0.7245], ["Be", 0.3348, 0.5744, 0.5815], ["O", 0.5088, 0.582, 0.6931], ["O", 0.5634, 0.5092, 0.5132], ["O", 0.2052, 0.0369, 0.9587], ["O", 0.5027, 0.4912, 0.7707], ["Be", 0.1698, 0.434, 0.7683], ["Be", 0.63, 0.5118, 0.6241], ["Be", 0.5351, 0.9634, 0.7764], ["O", 0.1352, 0.9783, 0.7235], ["O", 0.4218, 0.7311, 0.7481], ["O", 0.7024, 0.722, 0.5222], ["Be", 0.472, 0.6011, 0.7423], ["O", 0.8007, 0.5169, 0.5499], ["Be", 0.5567, 0.0493, 0.8574], ["O", 0.3807, 0.8375, 0.6774], ["O", 0.8016, 0.0938, 0.8193], ["Be", 0.8728, 0.6429, 0.5638], ["Be", 0.5071, 0.8256, 0.7108], ["O", 0.1591, 0.3681, 0.6246], ["O", 0.8475, 0.7868, 0.5814], ["Er", 0.3569, 0.0715, 0.5749], ["O", 0.5507, 0.4084, 0.633], ["Be", 0.5439, 0.7175, 0.6004], ["O", 0.5099, 0.9672, 0.7237], ["O", 0.3339, 0.0857, 0.6856], ["O", 0.9993, 0.4079, 0.8954], ["Be", 0.1204, 0.6483, 0.9304], ["O", 0.4459, 0.9946, 0.5207], ["O", 0.2685, 0.8745, 0.5975], ["O", 0.9909, 0.1451, 0.9583], ["Be", 0.6655, 0.2634, 0.5633], ["O", 0.1376, 0.5783, 0.488], ["Er", 0.5233, 0.3736, 0.7015], ["Be", 0.6033, 0.0719, 0.7056], ["O", 0.9121, 0.6031, 0.614], ["O", 0.4813, 0.8644, 0.8101], ["Be", 0.0863, 0.5846, 0.5409], ["Be", 0.1362, 0.1239, 0.5341], ["O", 0.6797, 0.9119, 0.781], ["O", 0.3688, 0.8746, 0.98], ["O", 0.6258, 0.7783, 0.6942], ["O", 0.8029, 0.2126, 0.6805], ["O", 0.8984, 0.3907, 0.6247], ["O", 0.9765, 0.6684, 0.5331], ["O", 0.9808, 0.1997, 0.6221], ["Be", 0.946, 0.7539, 0.8925], ["Be", 0.2185, 0.0774, 0.7109], ["O", 0.9015, 0.7923, 0.6713], ["Be", 0.4122, 0.9752, 0.6804], ["Be", 0.9483, 0.3685, 0.7829], ["O", 0.3141, 0.1497, 0.8198], ["O", 0.636, 0.1167, 0.4893], ["Er", 0.4519, 0.4181, 0.8975], ["Be", 0.6002, 0.2738, 0.8525], ["O", 0.1179, 0.52, 0.7356], ["Be", 0.7155, 0.793, 0.5696], ["O", 0.3866, 0.4004, 0.9736], ["Be", 0.9841, 0.5178, 0.7343], ["O", 0.2772, 0.7667, 0.8255], ["O", 0.7525, 0.2979, 0.5218], ["O", 0.4013, 0.572, 0.853], ["O", 0.9154, 0.4974, 0.7807], ["O", 0.6897, 0.0232, 0.6629], ["O", 0.2146, 0.6909, 0.8938], ["O", 0.3908, 0.4546, 0.5749], ["Be", 0.7767, 0.694, 0.849], ["Be", 0.7747, 0.1233, 0.8685], ["O", 0.8443, 0.014, 0.8942], ["Er", 0.698, 0.4957, 0.7939], ["Be", 0.2125, 0.8067, 0.5557], ["Be", 0.1274, 0.9327, 0.596], ["Be", 0.6408, 0.6399, 0.6928], ["O", 0.5557, 0.187, 0.6786], ["O", 0.0671, 0.6494, 0.8173], ["Be", 0.6783, 0.1991, 0.9275], ["Be", 0.5285, 0.6584, 0.8667], ["O", 0.2485, 0.1953, 0.5203], ["Be", 0.2926, 0.4968, 0.8393], ["Be", 0.1487, 0.467, 0.5899], ["Er", 0.177, 0.2598, 0.8477], ["Be", 0.7697, 0.2587, 0.7306], ["O", 0.0853, 0.8539, 0.5571], ["O", 0.5681, 0.2788, 0.945], ["Be", 0.757, 0.9061, 0.8859], ["Be", 0.7666, 0.5018, 0.7087], ["O", 0.891, 0.8722, 0.498], ["Be", 0.8271, 0.4137, 0.518], ["O", 0.7415, 0.0959, 0.963], ["Be", 0.3363, 0.6923, 0.8664], ["O", 0.8552, 0.2801, 0.7737], ["Be", 0.185, 0.6219, 0.7156], ["O", 0.037, 0.4601, 0.5609], ["Be", 0.9309, 0.2896, 0.887], ["O", 0.376, 0.2375, 0.6193], ["Be", 0.6806, 0.1723, 0.6498], ["Be", 0.3135, 0.7475, 0.7103], ["O", 0.3966, 0.3767, 0.4879], ["Be", 0.128, 0.1463, 0.9419], ["O", 0.902, 0.51, 0.6982], ["Be", 0.8489, 0.2523, 0.6307], ["Be", 0.4355, 0.1494, 0.655], ["O", 0.1806, 0.0318, 0.8707], ["O", 0.1562, 0.075, 0.5815], ["O", 0.8995, 0.9889, 0.7099], ["Be", 0.1394, 0.4035, 0.916], ["Be", 0.4056, 0.611, 0.6616], ["O", 0.863, 0.7175, 0.8052], ["O", 0.5834, 0.5664, 0.9005], ["Be", 0.9, 0.1784, 0.8017], ["Be", 0.6223, 0.834, 0.8194], ["Be", 0.3813, 0.7835, 0.7938], ["O", 0.8849, 0.8913, 0.9835], ["Be", 0.7014, 0.0561, 0.7858], ["O", 0.5469, 0.0851, 0.8052], ["Be", 0.1519, 0.7236, 0.8465], ["Be", 0.8645, 0.5139, 0.65], ["Be", 0.3454, 0.8026, 0.6285], ["O", 0.4213, 0.2692, 0.7579], ["O", 0.0377, 0.8228, 0.8626], ["O", 0.476, 0.0132, 0.6324], ["Be", 0.4194, 0.3858, 0.7883], ["O", 0.6643, 0.3885, 0.8609], ["O", 0.1127, 0.7693, 0.9616], ["O", 0.1649, 0.515, 0.9526], ["O", 0.2483, 0.4245, 0.8788], ["O", 0.0809, 0.3338, 0.7842], ["Er", 0.0011, 0.0048, 0.8426], ["O", 0.8799, 0.3581, 0.9864], ["O", 0.5351, 0.2958, 0.5579], ["O", 0.2907, 0.6234, 0.685], ["O", 0.1932, 0.1994, 0.7311], ["Be", 0.0285, 0.3243, 0.6229], ["O", 0.4149, 0.9974, 0.8771], ["Be", 0.6324, 0.6086, 0.944], ["O", 0.2864, 0.7588, 0.5182], ["O", 0.2834, 0.4308, 0.7958], ["Be", 0.6033, 0.9517, 0.6304], ["Be", 0.279, 0.3217, 0.6433], ["Be", 0.7959, 0.0768, 0.6971], ["O", 0.8165, 0.5545, 0.8635], ["O", 0.329, 0.3524, 0.6887], ["Be", 0.8913, 0.7334, 0.6271], ["O", 0.1668, 0.2626, 0.9231], ["O", 0.0374, 0.083, 0.5059], ["O", 0.6119, 0.8387, 0.5988], ["Er", 0.258, 0.8813, 0.9125], ["O", 0.738, 0.5207, 0.9484], ["Be", 0.9189, 0.4771, 0.5851], ["Be", 0.4379, 0.1891, 0.8011], ["O", 0.8138, 0.7848, 0.8865], ["O", 0.4431, 0.7642, 0.8874], ["Be", 0.8622, 0.1123, 0.9328], ["Be", 0.0488, 0.0907, 0.615], ["Be", 0.9344, 0.5284, 0.8924], ["O", 0.4733, 0.3068, 0.8359], ["O", 0.7062, 0.1156, 0.7394], ["O", 0.7173, 0.6145, 0.7377], ["O", 0.6322, 0.1546, 0.8784], ["Be", 0.4657, 0.346, 0.5999], ["O", 0.0373, 0.9663, 0.6342], ["O", 0.6268, 0.9212, 0.8666], ["Be", 0.9652, 0.8025, 0.543], ["O", 0.015, 0.8783, 0.7782], ["O", 0.0096, 0.1113, 0.7771]]}, "structure_after_r2scan": {"lattice_angstrom": [[11.361, 0.0, 0.0], [0.0, 11.361, 0.0], [0.0, 0.0, 30.53]], "sites_fractional": [["Ge", 0.9793, 0.9796, 0.4659], ["Ge", 0.28, 0.2611, 0.4682], ["Ge", 0.0086, 0.4992, 0.4539], ["Ge", 0.2233, 0.7013, 0.467], ["Ge", 0.5114, 0.0209, 0.4696], ["Ge", 0.7287, 0.2236, 0.4666], ["Ge", 0.4935, 0.4762, 0.4571], ["Ge", 0.7697, 0.7685, 0.4704], ["Ge", 0.1349, 0.3631, 0.4181], ["Ge", 0.3808, 0.124, 0.4189], ["Ge", 0.1234, 0.8625, 0.4236], ["Ge", 0.3733, 0.6199, 0.4182], ["Ge", 0.6323, 0.3632, 0.4155], ["Ge", 0.8704, 0.117, 0.4199], ["Ge", 0.6231, 0.8762, 0.4246], ["Ge", 0.8759, 0.6336, 0.4185], ["Ge", 0.999, 0.2438, 0.3735], ["Ge", 0.2482, 0.9959, 0.375], ["Ge", 0.0003, 0.7539, 0.3714], ["Ge", 0.2503, 0.4953, 0.3712], ["Ge", 0.499, 0.2477, 0.3702], ["Ge", 0.7442, 0.997, 0.3729], ["Ge", 0.5017, 0.7508, 0.3743], ["Ge", 0.752, 0.5019, 0.3726], ["Ge", 0.125, 0.125, 0.3256], ["Ge", 0.375, 0.375, 0.3256], ["Ge", 0.125, 0.625, 0.3256], ["Ge", 0.375, 0.875, 0.3256], ["Ge", 0.625, 0.125, 0.3256], ["Ge", 0.875, 0.375, 0.3256], ["Ge", 0.625, 0.625, 0.3256], ["Ge", 0.875, 0.875, 0.3256], ["Ge", 0.0, 0.0, 0.2791], ["Ge", 0.25, 0.25, 0.2791], ["Ge", 0.0, 0.5, 0.2791], ["Ge", 0.25, 0.75, 0.2791], ["Ge", 0.5, 0.0, 0.2791], ["Ge", 0.75, 0.25, 0.2791], ["Ge", 0.5, 0.5, 0.2791], ["Ge", 0.75, 0.75, 0.2791], ["Ge", 0.125, 0.375, 0.2326], ["Ge", 0.375, 0.125, 0.2326], ["Ge", 0.125, 0.875, 0.2326], ["Ge", 0.375, 0.625, 0.2326], ["Ge", 0.625, 0.375, 0.2326], ["Ge", 0.875, 0.125, 0.2326], ["Ge", 0.625, 0.875, 0.2326], ["Ge", 0.875, 0.625, 0.2326], ["Ge", 0.0, 0.25, 0.1861], ["Ge", 0.25, 0.0, 0.1861], ["Ge", 0.0, 0.75, 0.1861], ["Ge", 0.25, 0.5, 0.1861], ["Ge", 0.5, 0.25, 0.1861], ["Ge", 0.75, 0.0, 0.1861], ["Ge", 0.5, 0.75, 0.1861], ["Ge", 0.75, 0.5, 0.1861], ["Ge", 0.125, 0.125, 0.1395], ["Ge", 0.375, 0.375, 0.1395], ["Ge", 0.125, 0.625, 0.1395], ["Ge", 0.375, 0.875, 0.1395], ["Ge", 0.625, 0.125, 0.1395], ["Ge", 0.875, 0.375, 0.1395], ["Ge", 0.625, 0.625, 0.1395], ["Ge", 0.875, 0.875, 0.1395], ["Ge", 0.9992, 0.0046, 0.0965], ["Ge", 0.2519, 0.2469, 0.0913], ["Ge", 0.0033, 0.4992, 0.0895], ["Ge", 0.2465, 0.7491, 0.0934], ["Ge", 0.5012, 0.0078, 0.0922], ["Ge", 0.741, 0.2553, 0.0939], ["Ge", 0.4945, 0.5069, 0.0911], ["Ge", 0.7511, 0.7474, 0.09], ["Ge", 0.1227, 0.3591, 0.0422], ["Ge", 0.3874, 0.1382, 0.0414], ["Ge", 0.1263, 0.8858, 0.0514], ["Ge", 0.3596, 0.6248, 0.0423], ["Ge", 0.6277, 0.3891, 0.0448], ["Ge", 0.8657, 0.1215, 0.0532], ["Ge", 0.6207, 0.8799, 0.0462], ["Ge", 0.8878, 0.6326, 0.04], ["Ge", 0.9653, 0.2449, 0.0014], ["Ge", 0.2691, 0.9883, 0.0048], ["Ge", 0.9972, 0.7933, 0.999], ["Ge", 0.2504, 0.4771, 0.9942], ["Ge", 0.4905, 0.2947, 0.993], ["Ge", 0.769, 0.9881, 0.003], ["Ge", 0.475, 0.7736, 0.0028], ["Ge", 0.7826, 0.4787, 0.9977], ["Be", 0.4646, 0.4017, 0.5333], ["O", 0.1733, 0.7413, 0.7273], ["O", 0.8046, 0.2206, 0.9019], ["O", 0.3994, 0.6725, 0.6107], ["Be", 0.9932, 0.9936, 0.7407], ["Be", 0.9259, 0.5931, 0.8056], ["Be", 0.9736, 0.7645, 0.8077], ["O", 0.6897, 0.3782, 0.7293], ["O", 0.1905, 0.5795, 0.5732], ["O", 0.6206, 0.6863, 0.8295], ["O", 0.974, 0.1964, 0.8479], ["O", 0.7074, 0.536, 0.6577], ["Be", 0.079, 0.2013, 0.7574], ["O", 0.9007, 0.407, 0.4757], ["O", 0.5742, 0.7104, 0.9671], ["Be", 0.1098, 0.8487, 0.7416], ["O", 0.9743, 0.6298, 0.9104], ["Be", 0.6568, 0.5741, 0.5381], ["Be", 0.9385, 0.9088, 0.6656], ["Be", 0.6939, 0.4884, 0.8876], ["Be", 0.292, 0.0448, 0.8501], ["O", 0.715, 0.2106, 0.6017], ["Er", 0.7755, 0.7929, 0.7306], ["Be", 0.4673, 0.874, 0.8608], ["O", 0.608, 0.6016, 0.5853], ["Be", 0.2998, 0.2533, 0.7208], ["Be", 0.3239, 0.5661, 0.5782], ["O", 0.4966, 0.5719, 0.6892], ["O", 0.5554, 0.5049, 0.5095], ["O", 0.197, 0.0323, 0.956], ["O", 0.4895, 0.4825, 0.7669], ["Be", 0.1548, 0.4273, 0.7658], ["Be", 0.6172, 0.5024, 0.6214], ["Be", 0.5181, 0.9575, 0.7731], ["O", 0.1211, 0.9687, 0.7197], ["O", 0.408, 0.7216, 0.7438], ["O", 0.6936, 0.7169, 0.5186], ["Be", 0.4583, 0.5919, 0.7384], ["O", 0.7927, 0.5121, 0.5463], ["Be", 0.5401, 0.0429, 0.8542], ["O", 0.3673, 0.8283, 0.6734], ["O", 0.7898, 0.0832, 0.8155], ["Be", 0.8656, 0.6361, 0.5604], ["Be", 0.4936, 0.8167, 0.7076], ["O", 0.1477, 0.3563, 0.6197], ["O", 0.8382, 0.7775, 0.5782], ["Er", 0.3433, 0.0618, 0.5725], ["O", 0.5381, 0.3986, 0.6305], ["Be", 0.5337, 0.7084, 0.597], ["O", 0.4942, 0.9594, 0.72], ["O", 0.3173, 0.0755, 0.6798], ["O", 0.9897, 0.4, 0.8908], ["Be", 0.1068, 0.6442, 0.9271], ["O", 0.4359, 0.9967, 0.5178], ["O", 0.258, 0.8683, 0.5937], ["O", 0.9799, 0.1432, 0.9549], ["Be", 0.6585, 0.2577, 0.5596], ["O", 0.1312, 0.5737, 0.4846], ["Er", 0.5101, 0.364, 0.6987], ["Be", 0.5885, 0.0635, 0.7021], ["O", 0.9035, 0.5946, 0.6111], ["O", 0.465, 0.8565, 0.806], ["Be", 0.0777, 0.5777, 0.5375], ["Be", 0.1265, 0.1211, 0.5317], ["O", 0.6653, 0.9024, 0.777], ["O", 0.3615, 0.8734, 0.9771], ["O", 0.6132, 0.7699, 0.6912], ["O", 0.7883, 0.2055, 0.6773], ["O", 0.8887, 0.3816, 0.6209], ["O", 0.9683, 0.6622, 0.5291], ["O", 0.9682, 0.1893, 0.6197], ["Be", 0.9284, 0.7452, 0.8896], ["Be", 0.2037, 0.0686, 0.7067], ["O", 0.8854, 0.7831, 0.6689], ["Be", 0.3975, 0.9662, 0.6762], ["Be", 0.9344, 0.3579, 0.7807], ["O", 0.2941, 0.1445, 0.8179], ["O", 0.6335, 0.1104, 0.4851], ["Er", 0.442, 0.413, 0.8937], ["Be", 0.5847, 0.2676, 0.8496], ["O", 0.1036, 0.5101, 0.7317], ["Be", 0.7063, 0.7865, 0.5661], ["O", 0.3798, 0.3989, 0.9691], ["Be", 0.9694, 0.5072, 0.7318], ["O", 0.2607, 0.7528, 0.8196], ["O", 0.7481, 0.2922, 0.5188], ["O", 0.3895, 0.566, 0.8501], ["O", 0.8983, 0.486, 0.7777], ["O", 0.6761, 0.0157, 0.6594], ["O", 0.1985, 0.6873, 0.8896], ["O", 0.3813, 0.4471, 0.5711], ["Be", 0.7597, 0.6854, 0.8458], ["Be", 0.7624, 0.1138, 0.8647], ["O", 0.8325, 0.0052, 0.8904], ["Er", 0.6802, 0.4932, 0.7906], ["Be", 0.205, 0.8022, 0.5517], ["Be", 0.1153, 0.9249, 0.5922], ["Be", 0.6279, 0.6313, 0.6897], ["O", 0.5412, 0.1796, 0.6751], ["O", 0.0489, 0.6394, 0.8135], ["Be", 0.6669, 0.1931, 0.9238], ["Be", 0.5114, 0.6514, 0.8643], ["O", 0.2406, 0.1894, 0.5175], ["Be", 0.2815, 0.4903, 0.8365], ["Be", 0.1371, 0.4561, 0.5854], ["Er", 0.1627, 0.2587, 0.8453], ["Be", 0.7569, 0.251, 0.7279], ["O", 0.078, 0.8494, 0.5514], ["O", 0.5582, 0.2743, 0.9412], ["Be", 0.7419, 0.8979, 0.883], ["Be", 0.7529, 0.4916, 0.7061], ["O", 0.8848, 0.8667, 0.4946], ["Be", 0.8205, 0.409, 0.5146], ["O", 0.7323, 0.0892, 0.9598], ["Be", 0.319, 0.6866, 0.8618], ["O", 0.8459, 0.2668, 0.7695], ["Be", 0.1707, 0.6117, 0.7112], ["O", 0.026, 0.4523, 0.5559], ["Be", 0.922, 0.2797, 0.884], ["O", 0.3653, 0.2268, 0.6136], ["Be", 0.6674, 0.1647, 0.6465], ["Be", 0.2992, 0.7376, 0.7061], ["O", 0.39, 0.3724, 0.484], ["Be", 0.1183, 0.1413, 0.94], ["O", 0.8884, 0.4973, 0.6953], ["Be", 0.8366, 0.2435, 0.6279], ["Be", 0.4222, 0.1415, 0.6511], ["O", 0.1682, 0.0085, 0.8679], ["O", 0.1445, 0.0678, 0.5786], ["O", 0.8856, 0.9812, 0.7066], ["Be", 0.1312, 0.3977, 0.9133], ["Be", 0.3932, 0.6013, 0.6578], ["O", 0.8436, 0.7067, 0.801], ["O", 0.5685, 0.5631, 0.899], ["Be", 0.8896, 0.1657, 0.7982], ["Be", 0.6068, 0.8256, 0.8158], ["Be", 0.366, 0.7738, 0.7894], ["O", 0.8798, 0.8901, 0.9805], ["Be", 0.6903, 0.0455, 0.782], ["O", 0.5281, 0.0777, 0.8016], ["Be", 0.1348, 0.7152, 0.8421], ["Be", 0.8526, 0.5043, 0.647], ["Be", 0.3338, 0.7943, 0.6247], ["O", 0.4053, 0.2616, 0.7547], ["O", 0.0146, 0.8123, 0.8576], ["O", 0.4636, 0.004, 0.6281], ["Be", 0.4054, 0.3781, 0.7852], ["O", 0.6434, 0.3854, 0.8586], ["O", 0.1026, 0.7668, 0.9572], ["O", 0.1562, 0.51, 0.9493], ["O", 0.2391, 0.4178, 0.8759], ["O", 0.0684, 0.3252, 0.7816], ["Er", 0.992, 0.9946, 0.8397], ["O", 0.8729, 0.3586, 0.9817], ["O", 0.5293, 0.2927, 0.5537], ["O", 0.2773, 0.6131, 0.6806], ["O", 0.1792, 0.1913, 0.7267], ["Be", 0.0172, 0.3132, 0.6206], ["O", 0.4027, 0.9929, 0.8734], ["Be", 0.623, 0.612, 0.9411], ["O", 0.2814, 0.751, 0.5157], ["O", 0.2698, 0.4262, 0.7925], ["Be", 0.5911, 0.943, 0.6269], ["Be", 0.2684, 0.3104, 0.6383], ["Be", 0.7821, 0.0688, 0.6942], ["O", 0.8022, 0.5459, 0.8603], ["O", 0.3197, 0.34, 0.6835], ["Be", 0.8786, 0.7245, 0.6246], ["O", 0.1567, 0.2558, 0.9193], ["O", 0.0274, 0.0838, 0.5025], ["O", 0.6014, 0.8301, 0.595], ["Er", 0.2506, 0.8732, 0.9117], ["O", 0.7256, 0.52, 0.9461], ["Be", 0.9104, 0.4696, 0.582], ["Be", 0.4197, 0.1817, 0.7986], ["O", 0.7955, 0.7747, 0.8834], ["O", 0.4236, 0.7601, 0.8836], ["Be", 0.8513, 0.105, 0.9294], ["Be", 0.0359, 0.0803, 0.6123], ["Be", 0.9218, 0.52, 0.8895], ["O", 0.4579, 0.2989, 0.8327], ["O", 0.6915, 0.1067, 0.736], ["O", 0.7037, 0.606, 0.7344], ["O", 0.6196, 0.1479, 0.8745], ["Be", 0.4568, 0.3368, 0.596], ["O", 0.0219, 0.9542, 0.6297], ["O", 0.6123, 0.9134, 0.8624], ["Be", 0.9579, 0.7963, 0.5387], ["O", 0.9993, 0.8676, 0.7741], ["O", 0.0003, 0.0998, 0.7746]]}, "definitions": "The barrier for holes is the channel's valence edge less the insulator's, and that for electrons is the insulator's conduction edge less the channel's. By our own rule, the glass's valence edge passes over one filled level for every 20 anions, which in oxides usually puts it 0.2 to 0.7 eV under the highest, and with nitrogen can put it further. Its conduction edge passes over up to as many empty levels that are spread over fewer than ten atoms.", "run_times": ["r²SCAN and HSE06 on the channel's crystal in our DFT code (8 atoms): 44 s on 16 vCPUs (Intel Xeon).", "melt, quench and vibrations of the glass with PET-MAD, 6 runs (133 atoms): 4,150 to 4,262 s each on 4 vCPUs (AMD EPYC).", "r²SCAN relaxation of the glass in our DFT code, 6 runs (133 atoms): 213 to 544 s each on 16 vCPUs (AMD EPYC, Intel Xeon).", "levels of the glass in our DFT code, once with HSE06 and twice with dielectric-dependent PBE0, 6 runs (133 atoms): 151 to 273 s each on 16 vCPUs (AMD EPYC, Intel Xeon).", "melt and quench of the insulator on the channel with PET-MAD, 10 runs (278 atoms): 735 to 3,117 s each on 16 vCPUs (AMD EPYC, Intel Xeon).", "r²SCAN relaxation of the stack in our DFT code, 10 runs (278 atoms): 236 to 1,411 s each on 16 vCPUs (AMD EPYC, Intel Xeon)."]}